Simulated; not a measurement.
{"formula": "EuZnGeS4", "space_group": "Fddd", "property": "relaxed structure and ground state", "method": {"name": "BLYP", "program": "dft", "in_general": "The crystal is relaxed with density functional theory in a plane-wave PAW code, using BLYP, a GGA functional, with spin. DFT starts from a learned potential's guess (PET-MAD or PET-OMat) where that lies near the starting structure, and from the starting structure too where the guess goes far. A few collinear magnetic orders are tried wherever a moment survives, and the relaxation keeps the starting symmetry unless such an order lowers it. All this is at 0 K, for perfectly ordered crystals, without zero-point energy, spin–orbit coupling, a Hubbard U or long-range dispersion forces.", "caveats": ["The ground state's runs didn't search the filling of the open d or f shell, so a state of lower energy, perhaps with a gap, may have been missed.", "Its measured Zn–S and Ge–S bonds are about equally long, so Zn and Ge are probably mixed in the real crystal. Here they are ordered."]}, "notes": ["Eu's 4f electrons are in the valence. Functionals often place such levels poorly, and we haven't tested BLYP on them."], "structure": {"origin_choice": 2, "cell": {"a": 12.558, "b": 21.036, "c": 21.177}, "sites": [["Eu", "8a", 0.125, 0.125, 0.125], ["Eu", "8b", 0.125, 0.125, 0.625], ["Eu", "16g", 0.125, 0.125, 0.3682], ["Zn", "32h", 0.0893, 0.2955, 0.2476], ["Ge", "32h", 0.13, 0.2611, 0.7522], ["S", "32h", 0.0077, -0.0002, 0.9133], ["S", "32h", 0.0051, 0.2502, 0.6686], ["S", "32h", 0.0105, 0.3454, 0.4996], ["S", "32h", 0.0197, 0.0779, 0.7509]], "relaxed_in": "BLYP", "starting_structure": "a measured one from the Crystallography Open Database", "before_relaxation": {"space_group": "Fddd", "origin_choice": 2, "cell": {"a": 12.234, "b": 20.398, "c": 20.682}, "sites": [["Eu", "8a", 0.125, 0.125, 0.125], ["Eu", "8b", 0.125, 0.125, 0.625], ["Eu", "16g", 0.125, 0.125, 0.3732], ["Zn", "32h", 0.0862, 0.3041, 0.2498], ["Ge", "32h", 0.1241, 0.2625, 0.7505], ["S", "32h", 0.0007, 0, 0.9167], ["S", "32h", 0.0013, 0.2503, 0.667], ["S", "32h", 0.0044, 0.345, 0.4991], ["S", "32h", 0.0149, 0.0794, 0.7512]]}}, "values": {"volume_Å3_per_atom": 24.97, "density_g_per_cm3": 3.97, "formation_energy_eV_per_atom": -0.978, "band_gap_eV": 0.0, "magnetic_order": "antiferromagnetic", "net_spin_moment_μB_per_formula_unit": 0.0, "largest_atomic_spin_moment_μB": 6.79}, "measured": ["Measured at 296 K: a = 12.234 Å, b = 20.398 Å and c = 20.682 Å (Chi et al., RSC Advances, 2017; COD 7227463). The relaxed volume is 8.4% larger. In the measured cell, the relaxed fractional coordinates put every atom within 0.19 Å of its measured place."], "notes_on_the_results": {"notes": ["Relaxed EuZnGeS₄: space group Fddd, 56 atoms in the primitive cell, 24.97 Å³ per atom, 3.97 g/cm³", "Neighbours: Eu1 has 8 S (4 at 3.20 and 4 at 3.21 Å). Eu2 and Eu3 have 8 S at 3.09 to 3.27 Å. Zn has 4 S (1 at 2.35, 2 at 2.37 and 1 at 2.50 Å) [ZnS₄, with angles of 97 to 128°]. Ge has 4 S at 2.24 to 2.40 Å [GeS₄ tetrahedron, angles 93 to 122°]. S1 has 2 Zn at 2.35 and 2.37 Å (77° apart) and 2 Eu at 3.09 and 3.21 Å. S2 has 2 Ge at 2.38 and 2.40 Å (87° apart) and 2 Eu at 3.17 and 3.27 Å. S3 and S4 have 1 Ge at 2.24 to 2.26 Å, 1 Zn at 2.37 to 2.50 Å (Ge–S–Zn 107 to 119°) and 2 Eu at 3.10 to 3.23 Å. The shortest Zn–Zn distance is 2.95 Å, Ge–Ge 3.30 Å, Zn–Ge 3.72 Å and Eu–Ge 3.93 Å.", "DFT ends in this structure both from the starting structure and from a learned potential's guess.", "Formation energy: −0.978 eV per atom, from bcc Eu (space group Im-3m, antiferromagnetic in BLYP), hcp Zn (space group P6_3/mmc), Ge (space group Fd-3m) and orthorhombic S₈ (space group Fddd).", "Magnetism: undecided, since the lowest states are too close to rank with confidence. One has a net moment of 1.7 μB per formula unit, and the results here are for another, which is antiferromagnetic, with no net moment. Spins are opposed in all of the Eu1–Eu3 pairs at 5.15 Å and in all of the Eu2–Eu3 pairs at 5.44 Å. The spins form alternating (001) layers, 5.3 Å apart. The pairs that S bridges at over 140° are Eu–S–Eu at 6.13 Å (144 to 153°), all parallel. The moments within atomic spheres, whose radii are about 0.4 of each atom's shortest bond and so grow with it, are Eu1 ±6.75, Eu2 ±6.79, Eu3 ±6.75 μB.", "This is the lowest state found from 46 collinear starts. On the structure relaxed from parallel spins, rougher runs with fewer k-points give the states these energies in meV per Eu, by the share of pairs that are opposed: this order (all of Eu1–Eu3 at 5.15 Å, all of Eu2–Eu3 at 5.44 Å, none of Eu1–Eu3 at 6.13 Å and none of Eu2–Eu3 at 6.13 Å), −2.7; all of Eu1–Eu3 at 5.15 Å, none of Eu2–Eu3 at 5.44 Å, none of Eu1–Eu3 at 6.13 Å and all of Eu2–Eu3 at 6.13 Å, −2.7; all of Eu1–Eu3 at 5.15 Å, all of Eu2–Eu3 at 5.44 Å, half of Eu1–Eu3 at 6.13 Å and half of Eu2–Eu3 at 6.13 Å, −2.6; all of Eu1–Eu3 at 5.15 Å, all of Eu2–Eu3 at 5.44 Å, all of Eu1–Eu3 at 6.13 Å and all of Eu2–Eu3 at 6.13 Å, −2.3; parallel, 0. With the full k-points, and relaxed only where that promised a gain, this state lies 2.7 meV per Eu below parallel spins. Relaxing this order promised next to no gain, so its structure is the one to which the parallel start relaxed. The list leaves out further states, from −2.6 up.", "Band gap (BLYP): none, or under 0.05 eV, as the valence and conduction bands touch or nearly do. The density of states at the Fermi level, averaged over about 0.1 eV, is 0.66 per eV per atom."]}, "run_times": {"this_calculation": ["The learned potential PET-OMat, first guess at the structure, which DFT may not use (56 atoms): 8 s on 4 vCPUs (Intel Xeon).", "BLYP single point, 54 runs (spin-polarised): from 20 s (56 atoms, 2×2×2 k-mesh) to 3.4 min (56 atoms, 4×4×4 k-mesh) on 16 vCPUs, summing to 62 min.", "BLYP relaxation, 2 runs (56 atoms, spin-polarised): 79 s (16 k-points, 6 steps) and 2.7 min (32 k-points, 7 steps) on 16 vCPUs.", "BLYP single point with band energies (56 atoms, 4×4×4 k-mesh, bands at 50 k-points, spin-polarised): 5.3 min on 16 vCPUs (AMD EPYC).", "Together these used 19 vCPU-hours."]}}